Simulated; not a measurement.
{"formula": "LaNiPdP2", "space_group": "P4/nmm", "property": "plasma frequency and Fermi velocity", "method": {"name": "r²SCAN", "program": "The DFT code and BoltzTraP2 26.3.1", "known_error": "In our tests on 28 metals, its plasma frequencies missed the measured ones by 13% in the median and were mostly too high, most of all in the magnets Fe and FeSn, at 1.7 and 2.6 times the measured."}, "notes": ["BoltzTraP2 interpolated the bands from 312 irreducible k-points. The sums over the Fermi surface are at 300 K, without spin–orbit coupling. The plasma frequency is Drude's, unscreened. All electrons are taken to have one mean free path λ, which isn't calculated. Correlations that make electrons heavier are left out."], "structure": {"origin_choice": 2, "cell": {"a": 4.209, "c": 9.367}, "sites": [["La", "2c", 0.25, 0.25, 0.2608], ["Ni", "2c", 0.25, 0.25, 0.6042], ["Pd", "2a", 0.75, 0.25, 0], ["P", "2b", 0.75, 0.25, 0.5], ["P", "2c", 0.25, 0.25, 0.8529]], "relaxed_in": "r²SCAN", "starting_structure": "a calculated one from the Open Quantum Materials Database"}, "values": {"plasma_frequency_eV": 3.53, "rms_fermi_velocity_1e5_m_per_s": 4.74, "resistivity_times_mean_free_path_1e-16_ohm_m2": 19.9, "lowest_plasma_frequency_eV": 2.64, "highest_plasma_frequency_eV": 3.9, "resistivity_times_mean_free_path_along_best_axis_1e-16_ohm_m2": 15.7, "resistivity_times_mean_free_path_along_worst_axis_1e-16_ohm_m2": 43.2}, "ground_state": {"method": "r²SCAN", "program": "dft", "energy_above_hull_meV_per_atom": 0, "magnetic_order": "none"}, "notes_on_the_results": {"notes": ["The plasma frequency is 3.90 eV in the ab plane and 2.64 along c, with a root mean square of 3.53. On their own k-mesh, these sums have 0.35 states per eV and atom at the Fermi level.", "The resistivity times λ is 15.7 × 10⁻¹⁶ Ω m² in the ab plane and 43.2 along c, with a harmonic mean of 19.9."]}, "run_times": {"this_property": ["r²SCAN single point with band energies (10 atoms, 294 k-points, bands at 56 k-points): 25 s on 4 vCPUs (AMD EPYC).", "r²SCAN single point with band energies, 4 runs (10 atoms, 294 k-points): from 10 s (bands at 126 k-points) to 16 s (bands at 320 k-points) on 16 vCPUs (AMD EPYC), summing to 53 s.", "BoltzTraP2, band interpolation and Boltzmann transport, 3 runs (10 atoms, 6 bands): from 4 s (56 irreducible k-points) to 5 s (126 irreducible k-points) on 4 vCPUs (AMD EPYC), summing to 13 s.", "Together these used 17 vCPU-minutes."]}}